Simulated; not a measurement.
{"formula": "ZrCr2Al4", "space_group": "I4/mmm", "property": "relaxed structure and formation energy", "method": {"name": "r²SCAN", "program": "dft", "known_error": "On magnetic metals in our tests, it missed measured formation enthalpies by 0.08 eV per atom and volumes by 2% on average. Its competing phases and elements may have used any of our builds. Put on one zero, their energies agreed within 0.13 meV per atom in nine of ten, but about one magnetic run in fifty ended in another state."}, "notes": ["A learned potential took the relaxation's first steps, and DFT finished it. No distortion of lower symmetry was looked for, except any that an order of spins or orbitals brings, so the crystal may be unstable against one.", "The hull is built from a list of measured and predicted phases of these elements, in the same method. Most of those were relaxed by a learned potential and then loosely by DFT, which in a few left the potential's cell as it was.", "In our tests the cohesive energies of 22 transition metals missed by 0.4 eV per atom on average, and a compound carries its elements' errors in proportion.", "The states at the Fermi level are averaged over about 0.1 eV.", "The formation energy is relative to ω-Zr (lower in r²SCAN than its usual form), antiferromagnetic bcc Cr and fcc Al.", "Our list of phases has no other structure of this formula, so none was compared.", "r²SCAN puts the magnetic metals Cr, Fe and Co too low in energy beside many of their compounds, so one that has been made can seem unstable, most of all where that element is among its competing phases. In our tests, the formation energies of CoSb, Co₂P, Zr₂Co, HfCo₂, FeGe, FeSi and Cr₃Si lay about 0.1 to 0.2 eV per atom above measured ones, but those of Pt's alloys with Cr or Fe (CrPt₃, FePt, FePt₃ and Fe₃Pt) lay about as far below.", "r²SCAN can give a metal moments that are too large, or that the real one lacks, and can choose the wrong order."], "structure": {"cell": {"a": 6.594, "c": 5.106}, "sites": [["Zr", "2a", 0, 0, 0], ["Cr", "4d", 0, 0.5, 0.25], ["Al", "8h", 0.3046, 0.3046, 0]], "relaxed_in": "r²SCAN", "before_relaxation": {"source": "a calculated one from the Alexandria database", "space_group": "I4/mmm", "cell": {"a": 6.491, "c": 5.027}, "sites": [["Zr", "2a", 0, 0, 0], ["Cr", "4d", 0, 0.5, 0.25], ["Al", "8h", 0.3028, 0.3028, 0]]}}, "values": {"formation_energy_eV_per_atom": -0.325, "energy_above_hull_meV_per_atom": 68, "cohesive_energy_eV_per_atom": 4.19, "band_gap_eV": 0.0, "states_at_fermi_level_per_eV_per_atom": 0.16, "unenhanced_sommerfeld_coefficient_mJ_per_K2_per_mol_of_atoms": 0.38, "density_g_per_cm3": 4.53, "volume_Å3_per_atom": 15.86, "magnetic_order": "antiferromagnetic", "kind_of_order_is_decided_in_this_method": true, "net_moment_μB_per_formula_unit": 0.0, "dimensions_of_bonding": 3, "is_polar": false, "nearest_neighbours_Å": {"Cr–Cr": 2.55, "Al–Al": 2.58, "Zr–Al": 2.84}, "neighbours": {"Zr": "12 Al (4 at 2.84 and 8 at 3.14 Å)", "Cr": "2 Cr at 2.55 Å and 8 Al at 2.71 Å", "Al": "4 Al (2 at 2.58 and 2 at 2.75 Å), 4 Cr at 2.71 Å and 3 Zr (1 at 2.84 and 2 at 3.14 Å)"}, "shortest_distances_of_other_pairs_Å": {"Zr–Cr": 3.54}, "lowest_mixture_of_other_formulas": [{"formula": "CrAl", "space_group": "Pm-3m", "share_of_atoms": 0.571, "formation_energy_eV_per_atom": -0.232, "structure_is_by_analogy": true}, {"formula": "ZrAl2", "space_group": "P6_3/mmc", "share_of_atoms": 0.429, "formation_energy_eV_per_atom": -0.607, "structure_is_from": "the Materials Project"}], "energy_above_that_mixture_meV_per_atom": 68}, "notes_on_the_results": {"notes": ["It has no gap, as the valence and conduction bands overlap, by at least 0.30 eV."]}, "run_times": {"relaxation_and_ground_state": ["The learned potential PET-OMat, first guess at the structure, which DFT may not use (7 atoms): 11 s on 4 vCPUs (AMD EPYC).", "r²SCAN single point, 15 runs: from 8 s (7 atoms, 8×8×8 k-mesh, light settings) to 36 s (14 atoms, 256 k-points, spin-polarised, light settings) on 4 vCPUs (Intel Xeon), summing to 5.2 min.", "r²SCAN single point, 14 runs (spin-polarised): from 8 s (14 atoms, 256 k-points, light settings) to 34 s (14 atoms, 180 k-points, light settings) on 16 vCPUs, summing to 3.7 min.", "r²SCAN relaxation, 7 runs (spin-polarised): from 11 s (7 atoms, 360 k-points, 6 steps) to 87 s (28 atoms, 96 k-points, 9 steps) on 16 vCPUs, summing to 3.4 min.", "r²SCAN single point (7 atoms, 8×8×8 k-mesh, spin-polarised, light settings): 30 s on 4 vCPUs (Intel Xeon).", "r²SCAN single point with band energies, 4 runs (14 atoms, 384 k-points, spin-polarised): from 7 s (bands at 9 k-points) to 40 s (bands at 335 k-points) on 16 vCPUs, summing to 78 s.", "Together these used 2.6 vCPU-hours."]}}